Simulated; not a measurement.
{"formula": "Ta3Be2B4", "space_group": "C2/m", "property": "plasma frequency and Fermi velocity", "method": {"name": "r²SCAN", "program": "The DFT code and BoltzTraP2 26.3.1", "known_error": "In our tests on 28 metals, its plasma frequencies missed the measured ones by 13% in the median and were mostly too high, most of all in the magnets Fe and FeSn, at 1.7 and 2.6 times the measured."}, "notes": ["BoltzTraP2 interpolated the bands from 706 irreducible k-points. The sums over the Fermi surface are at 300 K, without spin–orbit coupling. The plasma frequency is Drude's, unscreened. All electrons are taken to have one mean free path λ, which isn't calculated. Correlations that make electrons heavier are left out."], "values": {"plasma_frequency_eV": 5.87, "rms_fermi_velocity_1e5_m_per_s": 8.69, "resistivity_times_mean_free_path_1e-16_ohm_m2": 12.9, "lowest_plasma_frequency_eV": 5.67, "highest_plasma_frequency_eV": 5.97, "resistivity_times_mean_free_path_along_best_axis_1e-16_ohm_m2": 12.1, "resistivity_times_mean_free_path_along_worst_axis_1e-16_ohm_m2": 14.2}, "structure": {"cell": {"a": 8.544, "b": 3.188, "c": 6.426, "beta": 100.15}, "sites": [["Ta", "2a", 0, 0, 0], ["Ta", "4i", 0.3337, 0, 0.3314], ["Be", "4i", 0.3889, 0, 0.7234], ["B", "4i", 0.053, 0, 0.3936], ["B", "4i", 0.2764, 0, 0.9497]], "relaxed_in": "r²SCAN", "starting_structure": "a calculated one from the Alexandria database"}, "ground_state": {"method": "r²SCAN", "program": "dft", "energy_above_hull_meV_per_atom": 0, "magnetic_order": "none"}, "notes_on_the_results": {"notes": ["The plasma frequency is 5.97 eV along c, 5.95 along b and 5.67 normal to the bc plane, with a root mean square of 5.87. On their own k-mesh, these sums have 0.17 states per eV and atom at the Fermi level.", "The resistivity times λ is 12.1 × 10⁻¹⁶ Ω m² along b, 12.6 at 8° from c and 14.2 at 8° from the normal to the bc plane, with a harmonic mean of 12.9."]}, "run_times": {"this_property": ["r²SCAN single point with band energies, 3 runs (9 atoms, 576 k-points): from 8 s (bands at 224 k-points) to 8 s (bands at 320 k-points) on 16 vCPUs (Intel Xeon), summing to 24 s.", "BoltzTraP2, band interpolation and Boltzmann transport, 2 runs (9 atoms, 4 bands): 7 s (224 irreducible k-points) and 8 s (706 irreducible k-points) on 4 vCPUs (AMD EPYC).", "Together these used 7.4 vCPU-minutes."]}}